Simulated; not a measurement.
{"material": "amorphous SiSnO₄ on 4H-SiC", "family": "amorphous insulators on GaN and silicon carbide", "design": {"channel": "4H-SiC", "host": "Si", "guest": "Sn", "share": 0.5, "nitrogen": 0}, "what": "one periodic stack of amorphous SiSnO₄ and 4H-SiC(0001), with two interfaces", "formula": "Sn18C120H24O84Si138", "method": "Quenched from the melt with the learned potential PET-MAD, and partly relaxed in r²SCAN with the channel's inner planes held. The barriers use this stack's line-up, HSE06 edges for the channel, and dielectric-dependent PBE0 edges for the vibrating glass. The channel is two mirrored halves, whose backs are capped with hydrogen and face each other across a gap.", "check_against_measurements": {"summary": "Barriers for holes were compared with 18 photoemission values from three groups, mostly of simple oxides on GaN. A change of insulator within one group's values was 0.63 eV off, against 1.03 eV for predicting no change, but among the metal oxides alone it was hardly better than predicting no change. Barriers for electrons failed the same check (1.6 eV off, no better than no change), and oxynitrides, the interface's own dipole and the other properties are unchecked.", "properties": {"barrier for holes": {"bar": "missed, with an error in a change of 0.63 eV, where 0.5 was allowed and predicting no change gives 1.03", "least_change_taken_as_resolved": "0.65 eV"}}, "failed": {"barrier for electrons": "an error in a change of 1.63 eV, against a bar of 0.50 and 1.60 for predicting no change"}}, "known_limit": "Against 12 measured cases on GaN and SiC, ten of this method's conduction edges were within about 0.8 eV, as often high as low. MgO's was about 3 eV too low, and that of an oxide of Al and Ti 1.5 eV too high. So a change in the barrier for electrons between insulators was no better than predicting none.", "caveats": ["By our own rule, a cell is partly crystallised if its cations' strongest Bragg peak is over half a perfect crystal's. Glassy ones have 0.15 to 0.4 of it, and some lie between.", "The hybrid's gaps of these glasses can miss those of real films by about 2 eV either way. Silica's is 9.9 eV against a measured 8.9 (Afanas'ev and Stesmans, 2000), and MgO's barriers on GaN are 2.3 eV for holes and 0.1 for electrons, against a measured 1.2 and 2.8 (Supardan and colleagues, 2019)."], "against_photoemission": "This very pair wasn't compared. In the check's SiO₂ on 4H-SiC, the insulator's conduction edge over the channel's valence edge is 0.13 eV above one group's measured value, and the barrier for holes is 0.88 eV above one group's measured value. This design may miss by another amount.", "quench_ps": 13.8, "partly_crystallised": false, "strongest_bragg_peak_of_the_cations": 0.213, "barriers_ev": {"electrons": null, "holes": null}, "r2scan_gap_at_one_k_point_ev": 0.069, "largest_force_left_ev_angstrom": 0.166, "structure_from_learned_potential": {"lattice_angstrom": [[9.228, 5.328, 0.0], [-9.228, 5.328, 0.0], [0.0, 0.0, 48.559]], "sites_fractional": [["Si", 0.004, 0.5061, 0.5642], ["Si", 0.1685, 0.8368, 0.5641], ["Si", 0.9979, 0.0008, 0.5636], ["Si", 0.1692, 0.3389, 0.5633], ["Si", 0.3353, 0.6695, 0.5658], ["Si", 0.3262, 0.1728, 0.5681], ["Si", 0.5044, 0.5088, 0.566], ["Si", 0.6712, 0.8409, 0.5652], ["Si", 0.5062, 0.0105, 0.5673], ["Si", 0.6739, 0.3329, 0.5665], ["Si", 0.8396, 0.6709, 0.5651], ["Si", 0.8412, 0.1717, 0.5619], ["C", 0.171, 0.6712, 0.5509], ["C", 0.336, 0.0079, 0.5539], ["C", 0.1661, 0.1699, 0.551], ["C", 0.3373, 0.5052, 0.551], ["C", 0.5011, 0.8393, 0.553], ["C", 0.5021, 0.3356, 0.5545], ["C", 0.6724, 0.6724, 0.5522], ["C", 0.8345, 0.0022, 0.5495], ["C", 0.6697, 0.1689, 0.551], ["C", 0.8341, 0.5014, 0.5516], ["C", 0.0027, 0.8361, 0.5505], ["C", 0.0056, 0.3424, 0.5502], ["Si", 0.1676, 0.6672, 0.5127], ["Si", 0.3341, 0.0021, 0.5139], ["Si", 0.1669, 0.1671, 0.5127], ["Si", 0.3342, 0.5012, 0.5128], ["Si", 0.5, 0.8349, 0.5137], ["Si", 0.5001, 0.3333, 0.5142], ["Si", 0.6679, 0.6677, 0.5133], ["Si", 0.8331, 0.9996, 0.512], ["Si", 0.6664, 0.1666, 0.5128], ["Si", 0.8328, 0.4998, 0.513], ["Si", 0.0001, 0.8334, 0.5125], ["Si", 0.0012, 0.3354, 0.5122], ["C", 0.1667, 0.5, 0.4996], ["C", 0.3333, 0.8333, 0.4996], ["C", 0.1667, 1.0, 0.4996], ["C", 0.3333, 0.3333, 0.4996], ["C", 0.5, 0.6667, 0.4996], ["C", 0.5, 0.1667, 0.4996], ["C", 0.6667, 0.5, 0.4996], ["C", 0.8333, 0.8333, 0.4996], ["C", 0.6667, 1.0, 0.4996], ["C", 0.8333, 0.3333, 0.4996], ["C", 0.0, 0.6667, 0.4996], ["C", 0.0, 0.1667, 0.4996], ["Si", 0.1667, 0.5, 0.4606], ["Si", 0.3333, 0.8333, 0.4606], ["Si", 0.1667, 1.0, 0.4606], ["Si", 0.3333, 0.3333, 0.4606], ["Si", 0.5, 0.6667, 0.4606], ["Si", 0.5, 0.1667, 0.4606], ["Si", 0.6667, 0.5, 0.4606], ["Si", 0.8333, 0.8333, 0.4606], ["Si", 0.6667, 1.0, 0.4606], ["Si", 0.8333, 0.3333, 0.4606], ["Si", 0.0, 0.6667, 0.4606], ["Si", 0.0, 0.1667, 0.4606], ["C", 0.1667, 0.6667, 0.4477], ["C", 0.3333, 0.0, 0.4477], ["C", 0.1667, 0.1667, 0.4477], ["C", 0.3333, 0.5, 0.4477], ["C", 0.5, 0.8333, 0.4477], ["C", 0.5, 0.3333, 0.4477], ["C", 0.6667, 0.6667, 0.4477], ["C", 0.8333, 0.0, 0.4477], ["C", 0.6667, 0.1667, 0.4477], ["C", 0.8333, 0.5, 0.4477], ["C", 0.0, 0.8333, 0.4477], ["C", 0.0, 0.3333, 0.4477], ["Si", 0.1667, 0.6667, 0.4088], ["Si", 0.3333, 0.0, 0.4088], ["Si", 0.1667, 0.1667, 0.4088], ["Si", 0.3333, 0.5, 0.4088], ["Si", 0.5, 0.8333, 0.4088], ["Si", 0.5, 0.3333, 0.4088], ["Si", 0.6667, 0.6667, 0.4088], ["Si", 0.8333, 0.0, 0.4088], ["Si", 0.6667, 0.1667, 0.4088], ["Si", 0.8333, 0.5, 0.4088], ["Si", 0.0, 0.8333, 0.4088], ["Si", 0.0, 0.3333, 0.4088], ["C", 1.0, 0.5, 0.3959], ["C", 0.1667, 0.8333, 0.3959], ["C", 0.0, 0.0, 0.3959], ["C", 0.1667, 0.3333, 0.3959], ["C", 0.3333, 0.6667, 0.3959], ["C", 0.3333, 0.1667, 0.3959], ["C", 0.5, 0.5, 0.3959], ["C", 0.6667, 0.8333, 0.3959], ["C", 0.5, 1.0, 0.3959], ["C", 0.6667, 0.3333, 0.3959], ["C", 0.8333, 0.6667, 0.3959], ["C", 0.8333, 0.1667, 0.3959], ["Si", 1.0, 0.5, 0.3569], ["Si", 0.1667, 0.8333, 0.3569], ["Si", 0.0, 0.0, 0.3569], ["Si", 0.1667, 0.3333, 0.3569], ["Si", 0.3333, 0.6667, 0.3569], ["Si", 0.3333, 0.1667, 0.3569], ["Si", 0.5, 0.5, 0.3569], ["Si", 0.6667, 0.8333, 0.3569], ["Si", 0.5, 1.0, 0.3569], ["Si", 0.6667, 0.3333, 0.3569], ["Si", 0.8333, 0.6667, 0.3569], ["Si", 0.8333, 0.1667, 0.3569], ["C", 0.1667, 0.6667, 0.344], ["C", 0.3333, 0.0, 0.344], ["C", 0.1667, 0.1667, 0.344], ["C", 0.3333, 0.5, 0.344], ["C", 0.5, 0.8333, 0.344], ["C", 0.5, 0.3333, 0.344], ["C", 0.6667, 0.6667, 0.344], ["C", 0.8333, 0.0, 0.344], ["C", 0.6667, 0.1667, 0.344], ["C", 0.8333, 0.5, 0.344], ["C", 0.0, 0.8333, 0.344], ["C", 0.0, 0.3333, 0.344], ["H", 0.1667, 0.6667, 0.3219], ["H", 0.3333, 0.0, 0.3219], ["H", 0.1667, 0.1667, 0.3219], ["H", 0.3333, 0.5, 0.3219], ["H", 0.5, 0.8333, 0.3219], ["H", 0.5, 0.3333, 0.3219], ["H", 0.6667, 0.6667, 0.3219], ["H", 0.8333, 0.0, 0.3219], ["H", 0.6667, 0.1667, 0.3219], ["H", 0.8333, 0.5, 0.3219], ["H", 0.0, 0.8333, 0.3219], ["H", 0.0, 0.3333, 0.3219], ["Si", 0.997, 0.5063, 0.999], ["Si", 0.1657, 0.8356, 0.0028], ["Si", 0.9956, 0.9988, 0.0004], ["Si", 0.1649, 0.3347, 0.999], ["Si", 0.3272, 0.6669, 0.0009], ["Si", 0.327, 0.1661, 0.0026], ["Si", 0.4986, 0.5002, 0.9989], ["Si", 0.6559, 0.8305, 0.9975], ["Si", 0.4952, 0.0033, 0.9992], ["Si", 0.655, 0.3259, 0.9996], ["Si", 0.8306, 0.6679, 0.0011], ["Si", 0.834, 0.167, 0.998], ["C", 0.1623, 0.6663, 0.0141], ["C", 0.3326, 0.0025, 0.0147], ["C", 0.1606, 0.1668, 0.0134], ["C", 0.3322, 0.5001, 0.0124], ["C", 0.4953, 0.8358, 0.0123], ["C", 0.4953, 0.3345, 0.0136], ["C", 0.6629, 0.6679, 0.0122], ["C", 0.8272, 0.9972, 0.0116], ["C", 0.6663, 0.1658, 0.0121], ["C", 0.8258, 0.4965, 0.0122], ["C", 0.9966, 0.8343, 0.0141], ["C", 0.9985, 0.337, 0.0115], ["Si", 0.1658, 0.666, 0.0523], ["Si", 0.3339, 0.0004, 0.0526], ["Si", 0.1654, 0.1668, 0.052], ["Si", 0.3333, 0.4996, 0.0514], ["Si", 0.4997, 0.8344, 0.0513], ["Si", 0.4996, 0.3343, 0.0521], ["Si", 0.6658, 0.6671, 0.0514], ["Si", 0.8317, 0.9991, 0.0511], ["Si", 0.667, 0.1664, 0.0512], ["Si", 0.8318, 0.4987, 0.0514], ["Si", 0.9992, 0.8338, 0.0524], ["Si", 0.9997, 0.3342, 0.051], ["C", 0.1667, 0.5, 0.0647], ["C", 0.3333, 0.8333, 0.0647], ["C", 0.1667, 1.0, 0.0647], ["C", 0.3333, 0.3333, 0.0647], ["C", 0.5, 0.6667, 0.0647], ["C", 0.5, 0.1667, 0.0647], ["C", 0.6667, 0.5, 0.0647], ["C", 0.8333, 0.8333, 0.0647], ["C", 0.6667, 1.0, 0.0647], ["C", 0.8333, 0.3333, 0.0647], ["C", 0.0, 0.6667, 0.0647], ["C", 0.0, 0.1667, 0.0647], ["Si", 0.1667, 0.5, 0.1037], ["Si", 0.3333, 0.8333, 0.1037], ["Si", 0.1667, 1.0, 0.1037], ["Si", 0.3333, 0.3333, 0.1037], ["Si", 0.5, 0.6667, 0.1037], ["Si", 0.5, 0.1667, 0.1037], ["Si", 0.6667, 0.5, 0.1037], ["Si", 0.8333, 0.8333, 0.1037], ["Si", 0.6667, 1.0, 0.1037], ["Si", 0.8333, 0.3333, 0.1037], ["Si", 0.0, 0.6667, 0.1037], ["Si", 0.0, 0.1667, 0.1037], ["C", 0.1667, 0.6667, 0.1167], ["C", 0.3333, 0.0, 0.1167], ["C", 0.1667, 0.1667, 0.1167], ["C", 0.3333, 0.5, 0.1167], ["C", 0.5, 0.8333, 0.1167], ["C", 0.5, 0.3333, 0.1167], ["C", 0.6667, 0.6667, 0.1167], ["C", 0.8333, 0.0, 0.1167], ["C", 0.6667, 0.1667, 0.1167], ["C", 0.8333, 0.5, 0.1167], ["C", 0.0, 0.8333, 0.1167], ["C", 0.0, 0.3333, 0.1167], ["Si", 0.1667, 0.6667, 0.1556], ["Si", 0.3333, 0.0, 0.1556], ["Si", 0.1667, 0.1667, 0.1556], ["Si", 0.3333, 0.5, 0.1556], ["Si", 0.5, 0.8333, 0.1556], ["Si", 0.5, 0.3333, 0.1556], ["Si", 0.6667, 0.6667, 0.1556], ["Si", 0.8333, 0.0, 0.1556], ["Si", 0.6667, 0.1667, 0.1556], ["Si", 0.8333, 0.5, 0.1556], ["Si", 0.0, 0.8333, 0.1556], ["Si", 0.0, 0.3333, 0.1556], ["C", 1.0, 0.5, 0.1684], ["C", 0.1667, 0.8333, 0.1684], ["C", 0.0, 0.0, 0.1684], ["C", 0.1667, 0.3333, 0.1684], ["C", 0.3333, 0.6667, 0.1684], ["C", 0.3333, 0.1667, 0.1684], ["C", 0.5, 0.5, 0.1684], ["C", 0.6667, 0.8333, 0.1684], ["C", 0.5, 1.0, 0.1684], ["C", 0.6667, 0.3333, 0.1684], ["C", 0.8333, 0.6667, 0.1684], ["C", 0.8333, 0.1667, 0.1684], ["Si", 1.0, 0.5, 0.2074], ["Si", 0.1667, 0.8333, 0.2074], ["Si", 0.0, 0.0, 0.2074], ["Si", 0.1667, 0.3333, 0.2074], ["Si", 0.3333, 0.6667, 0.2074], ["Si", 0.3333, 0.1667, 0.2074], ["Si", 0.5, 0.5, 0.2074], ["Si", 0.6667, 0.8333, 0.2074], ["Si", 0.5, 1.0, 0.2074], ["Si", 0.6667, 0.3333, 0.2074], ["Si", 0.8333, 0.6667, 0.2074], ["Si", 0.8333, 0.1667, 0.2074], ["C", 0.1667, 0.6667, 0.2204], ["C", 0.3333, 0.0, 0.2204], ["C", 0.1667, 0.1667, 0.2204], ["C", 0.3333, 0.5, 0.2204], ["C", 0.5, 0.8333, 0.2204], ["C", 0.5, 0.3333, 0.2204], ["C", 0.6667, 0.6667, 0.2204], ["C", 0.8333, 0.0, 0.2204], ["C", 0.6667, 0.1667, 0.2204], ["C", 0.8333, 0.5, 0.2204], ["C", 0.0, 0.8333, 0.2204], ["C", 0.0, 0.3333, 0.2204], ["H", 0.1667, 0.6667, 0.2424], ["H", 0.3333, 0.0, 0.2424], ["H", 0.1667, 0.1667, 0.2424], ["H", 0.3333, 0.5, 0.2424], ["H", 0.5, 0.8333, 0.2424], ["H", 0.5, 0.3333, 0.2424], ["H", 0.6667, 0.6667, 0.2424], ["H", 0.8333, 0.0, 0.2424], ["H", 0.6667, 0.1667, 0.2424], ["H", 0.8333, 0.5, 0.2424], ["H", 0.0, 0.8333, 0.2424], ["H", 0.0, 0.3333, 0.2424], ["O", 0.9037, 0.4543, 0.7829], ["Si", 0.3606, 0.5839, 0.7685], ["O", 0.6919, 0.4494, 0.7065], ["Si", 0.4543, 0.1492, 0.9508], ["O", 0.0903, 0.1741, 0.7457], ["O", 0.8498, 0.9356, 0.6547], ["O", 0.8837, 0.3008, 0.742], ["O", 0.5974, 0.0503, 0.7671], ["O", 0.8079, 0.824, 0.7038], ["O", 0.1678, 0.33, 0.9654], ["O", 0.01, 0.5293, 0.5975], ["O", 0.6835, 0.7318, 0.8645], ["O", 0.1283, 0.505, 0.7092], ["O", 0.3218, 0.3629, 0.887], ["Sn", 0.047, 0.4998, 0.7483], ["O", 0.0029, 0.0045, 0.966], ["O", 0.9049, 0.1223, 0.787], ["Sn", 0.0951, 0.6019, 0.6738], ["O", 0.6792, 0.8568, 0.598], ["Si", 0.5874, 0.5562, 0.8046], ["O", 0.0174, 0.7479, 0.9251], ["O", 0.4402, 0.5187, 0.7888], ["O", 0.5349, 0.0321, 0.8535], ["O", 0.8003, 0.4902, 0.9298], ["O", 0.1164, 0.101, 0.9186], ["Sn", 0.3154, 0.1853, 0.8979], ["Si", 0.7066, 0.0991, 0.8419], ["O", 0.5854, 0.2387, 0.6473], ["O", 0.9052, 0.4209, 0.6717], ["Sn", 0.721, 0.4164, 0.6674], ["O", 0.868, 0.1839, 0.594], ["O", 0.6651, 0.6312, 0.7414], ["Si", 0.5178, 0.8943, 0.7523], ["O", 0.5029, 0.5074, 0.9645], ["O", 0.8759, 0.562, 0.8315], ["O", 0.2665, 0.9176, 0.8251], ["Sn", 0.6166, 0.482, 0.9307], ["O", 0.3149, 0.6496, 0.9112], ["O", 0.107, 0.7078, 0.7431], ["Si", 0.9907, 0.0606, 0.7697], ["O", 0.7228, 0.212, 0.8175], ["O", 0.5089, 0.5291, 0.5985], ["O", 0.6332, 0.8682, 0.7346], ["O", 0.7318, 0.1139, 0.6376], ["O", 0.2948, 0.1813, 0.6013], ["O", 0.1526, 0.8191, 0.5973], ["Sn", 0.4041, 0.5814, 0.6271], ["Si", 0.2256, 0.8396, 0.724], ["Si", 0.3544, 0.9499, 0.8545], ["O", 0.485, 0.0246, 0.9657], ["O", 0.8685, 0.6709, 0.5982], ["Si", 0.258, 0.6355, 0.8794], ["O", 0.6909, 0.5034, 0.7901], ["O", 0.1901, 0.5089, 0.7754], ["O", 0.7174, 0.9583, 0.8342], ["O", 0.5185, 0.5459, 0.694], ["O", 0.3259, 0.0296, 0.9262], ["O", 0.3132, 0.6614, 0.9679], ["Si", 0.8614, 0.5639, 0.7977], ["O", 0.3339, 0.3795, 0.6403], ["Sn", 0.8419, 0.0233, 0.6188], ["O", 0.8514, 0.1936, 0.8619], ["Sn", 0.1244, 0.9418, 0.9416], ["Sn", 0.7048, 0.7371, 0.6689], ["O", 0.7293, 0.5871, 0.6513], ["Sn", 0.0787, 0.8959, 0.8143], ["O", 0.6099, 0.4571, 0.8867], ["O", 0.1091, 0.0475, 0.7888], ["O", 0.4879, 0.2709, 0.9251], ["O", 0.1775, 0.3445, 0.5966], ["O", 0.1913, 0.7921, 0.692], ["O", 0.278, 0.7949, 0.871], ["Sn", 0.3059, 0.4934, 0.6976], ["Si", 0.9308, 0.6167, 0.9467], ["O", 0.3657, 0.6153, 0.8586], ["Sn", 0.9706, 0.1454, 0.6778], ["Si", 0.7576, 0.8313, 0.8377], ["Sn", 0.7893, 0.2146, 0.7778], ["O", 0.8759, 0.903, 0.7559], ["O", 0.6869, 0.7275, 0.8106], ["Si", 0.7453, 0.8066, 0.7348], ["O", 0.5426, 0.7358, 0.6506], ["O", 0.5521, 0.4673, 0.8353], ["Si", 0.6391, 0.1749, 0.6216], ["O", 0.8429, 0.6729, 0.9675], ["O", 0.0675, 0.1687, 0.6381], ["O", 0.0922, 0.4928, 0.8755], ["O", 0.257, 0.5626, 0.6618], ["O", 0.3911, 0.8806, 0.7318], ["O", 0.8129, 0.384, 0.8822], ["O", 0.5612, 0.622, 0.9151], ["Sn", 0.453, 0.6744, 0.941], ["O", 0.9325, 0.8942, 0.8394], ["O", 0.3301, 0.6648, 0.5992], ["Sn", 0.2592, 0.187, 0.7277], ["Sn", 0.7197, 0.4463, 0.8558], ["O", 0.3735, 0.548, 0.7366], ["Si", 0.2168, 0.2569, 0.6199], ["Sn", 0.0126, 0.1924, 0.9405], ["O", 0.6937, 0.3156, 0.5995], ["Sn", 0.4949, 0.5498, 0.8721], ["O", 0.8476, 0.1646, 0.9646], ["O", 0.22, 0.2757, 0.695], ["O", 0.9868, 0.9934, 0.5964], ["O", 0.5207, 0.0423, 0.6008], ["O", 0.1653, 0.8368, 0.9701], ["O", 0.0348, 0.6823, 0.643], ["Si", 0.0147, 0.6746, 0.6108], ["O", 0.3161, 0.0666, 0.8683], ["O", 0.2182, 0.9888, 0.7282], ["O", 0.4569, 0.342, 0.7356], ["O", 0.9733, 0.7288, 0.7903], ["Si", 0.5799, 0.4908, 0.7207], ["O", 0.6098, 0.2972, 0.9669], ["O", 0.3236, 0.1557, 0.969], ["O", 0.965, 0.2806, 0.9107], ["Si", 0.9381, 0.3393, 0.8816], ["O", 0.6301, 0.8157, 0.9642], ["O", 0.4436, 0.7586, 0.774], ["O", 0.9979, 0.5362, 0.9657]]}, "structure_after_r2scan": {"lattice_angstrom": [[9.228, 5.328, 0.0], [-9.228, 5.328, 0.0], [0.0, 0.0, 48.559]], "sites_fractional": [["Si", 0.0046, 0.503, 0.5642], ["Si", 0.1693, 0.834, 0.5646], ["Si", 0.999, 0.9986, 0.5639], ["Si", 0.17, 0.3356, 0.5638], ["Si", 0.3367, 0.6663, 0.5664], ["Si", 0.327, 0.1689, 0.5677], ["Si", 0.5062, 0.5063, 0.566], ["Si", 0.6723, 0.8384, 0.5655], ["Si", 0.5054, 0.0057, 0.5666], ["Si", 0.6744, 0.3293, 0.5667], ["Si", 0.8411, 0.6687, 0.5655], ["Si", 0.8429, 0.1696, 0.5625], ["C", 0.171, 0.6676, 0.5511], ["C", 0.335, 0.0035, 0.5536], ["C", 0.1652, 0.166, 0.5509], ["C", 0.3365, 0.5007, 0.5512], ["C", 0.5002, 0.8345, 0.5529], ["C", 0.5015, 0.3313, 0.5543], ["C", 0.6726, 0.6688, 0.5522], ["C", 0.8334, 0.9983, 0.5495], ["C", 0.6693, 0.1643, 0.5509], ["C", 0.8329, 0.4972, 0.5517], ["C", 0.0025, 0.8326, 0.5506], ["C", 0.0053, 0.3386, 0.5505], ["Si", 0.1683, 0.6673, 0.5127], ["Si", 0.3341, 0.0014, 0.5137], ["Si", 0.1671, 0.1669, 0.5126], ["Si", 0.3345, 0.501, 0.5128], ["Si", 0.5005, 0.8342, 0.5135], ["Si", 0.5006, 0.3332, 0.5141], ["Si", 0.6687, 0.6678, 0.5133], ["Si", 0.8335, 0.9999, 0.512], ["Si", 0.6672, 0.1666, 0.5126], ["Si", 0.833, 0.4997, 0.513], ["Si", 0.0006, 0.8336, 0.5125], ["Si", 0.0017, 0.3353, 0.5123], ["C", 0.1667, 0.5, 0.4996], ["C", 0.3333, 0.8333, 0.4996], ["C", 0.1667, 1.0, 0.4996], ["C", 0.3333, 0.3333, 0.4996], ["C", 0.5, 0.6667, 0.4996], ["C", 0.5, 0.1667, 0.4996], ["C", 0.6667, 0.5, 0.4996], ["C", 0.8333, 0.8333, 0.4996], ["C", 0.6667, 1.0, 0.4996], ["C", 0.8333, 0.3333, 0.4996], ["C", 0.0, 0.6667, 0.4996], ["C", 0.0, 0.1667, 0.4996], ["Si", 0.1667, 0.5, 0.4606], ["Si", 0.3333, 0.8333, 0.4606], ["Si", 0.1667, 1.0, 0.4606], ["Si", 0.3333, 0.3333, 0.4606], ["Si", 0.5, 0.6667, 0.4606], ["Si", 0.5, 0.1667, 0.4606], ["Si", 0.6667, 0.5, 0.4606], ["Si", 0.8333, 0.8333, 0.4606], ["Si", 0.6667, 1.0, 0.4606], ["Si", 0.8333, 0.3333, 0.4606], ["Si", 0.0, 0.6667, 0.4606], ["Si", 0.0, 0.1667, 0.4606], ["C", 0.1667, 0.6667, 0.4477], ["C", 0.3333, 0.0, 0.4477], ["C", 0.1667, 0.1667, 0.4477], ["C", 0.3333, 0.5, 0.4477], ["C", 0.5, 0.8333, 0.4477], ["C", 0.5, 0.3333, 0.4477], ["C", 0.6667, 0.6667, 0.4477], ["C", 0.8333, 0.0, 0.4477], ["C", 0.6667, 0.1667, 0.4477], ["C", 0.8333, 0.5, 0.4477], ["C", 0.0, 0.8333, 0.4477], ["C", 0.0, 0.3333, 0.4477], ["Si", 0.1667, 0.6667, 0.4088], ["Si", 0.3333, 0.0, 0.4088], ["Si", 0.1667, 0.1667, 0.4088], ["Si", 0.3333, 0.5, 0.4088], ["Si", 0.5, 0.8333, 0.4088], ["Si", 0.5, 0.3333, 0.4088], ["Si", 0.6667, 0.6667, 0.4088], ["Si", 0.8333, 0.0, 0.4088], ["Si", 0.6667, 0.1667, 0.4088], ["Si", 0.8333, 0.5, 0.4088], ["Si", 0.0, 0.8333, 0.4088], ["Si", 0.0, 0.3333, 0.4088], ["C", 1.0, 0.5, 0.3959], ["C", 0.1667, 0.8333, 0.3959], ["C", 0.0, 0.0, 0.3959], ["C", 0.1667, 0.3333, 0.3959], ["C", 0.3333, 0.6667, 0.3959], ["C", 0.3333, 0.1667, 0.3959], ["C", 0.5, 0.5, 0.3959], ["C", 0.6667, 0.8333, 0.3959], ["C", 0.5, 1.0, 0.3959], ["C", 0.6667, 0.3333, 0.3959], ["C", 0.8333, 0.6667, 0.3959], ["C", 0.8333, 0.1667, 0.3959], ["Si", 1.0, 0.5, 0.3569], ["Si", 0.1667, 0.8333, 0.3569], ["Si", 0.0, 0.0, 0.3569], ["Si", 0.1667, 0.3333, 0.3569], ["Si", 0.3333, 0.6667, 0.3569], ["Si", 0.3333, 0.1667, 0.3569], ["Si", 0.5, 0.5, 0.3569], ["Si", 0.6667, 0.8333, 0.3569], ["Si", 0.5, 1.0, 0.3569], ["Si", 0.6667, 0.3333, 0.3569], ["Si", 0.8333, 0.6667, 0.3569], ["Si", 0.8333, 0.1667, 0.3569], ["C", 0.1667, 0.6667, 0.344], ["C", 0.3333, 0.0, 0.344], ["C", 0.1667, 0.1667, 0.344], ["C", 0.3333, 0.5, 0.344], ["C", 0.5, 0.8333, 0.344], ["C", 0.5, 0.3333, 0.344], ["C", 0.6667, 0.6667, 0.344], ["C", 0.8333, 0.0, 0.344], ["C", 0.6667, 0.1667, 0.344], ["C", 0.8333, 0.5, 0.344], ["C", 0.0, 0.8333, 0.344], ["C", 0.0, 0.3333, 0.344], ["H", 0.1667, 0.6667, 0.3219], ["H", 0.3333, 0.0, 0.3219], ["H", 0.1667, 0.1667, 0.3219], ["H", 0.3333, 0.5, 0.3219], ["H", 0.5, 0.8333, 0.3219], ["H", 0.5, 0.3333, 0.3219], ["H", 0.6667, 0.6667, 0.3219], ["H", 0.8333, 0.0, 0.3219], ["H", 0.6667, 0.1667, 0.3219], ["H", 0.8333, 0.5, 0.3219], ["H", 0.0, 0.8333, 0.3219], ["H", 0.0, 0.3333, 0.3219], ["Si", 0.998, 0.5039, 0.9991], ["Si", 0.1659, 0.8328, 0.0027], ["Si", 0.996, 0.9971, 0.0003], ["Si", 0.1663, 0.3333, 0.999], ["Si", 0.3285, 0.6648, 0.0005], ["Si", 0.3265, 0.1626, 0.0025], ["Si", 0.498, 0.4978, 0.9996], ["Si", 0.658, 0.8289, 0.9974], ["Si", 0.4962, 0.0006, 0.9995], ["Si", 0.655, 0.3243, 0.9996], ["Si", 0.8313, 0.6658, 0.001], ["Si", 0.8355, 0.1656, 0.9976], ["C", 0.1634, 0.6643, 0.0139], ["C", 0.3325, 0.9996, 0.0147], ["C", 0.161, 0.1648, 0.0133], ["C", 0.3322, 0.4984, 0.0126], ["C", 0.4963, 0.8336, 0.0122], ["C", 0.4946, 0.3316, 0.0136], ["C", 0.6638, 0.6659, 0.0122], ["C", 0.8279, 0.9957, 0.0114], ["C", 0.6672, 0.1644, 0.0118], ["C", 0.826, 0.4945, 0.0122], ["C", 0.9968, 0.8324, 0.0139], ["C", 0.9991, 0.3351, 0.0114], ["Si", 0.1663, 0.6659, 0.0521], ["Si", 0.3339, 0.9999, 0.0525], ["Si", 0.1655, 0.1665, 0.052], ["Si", 0.3332, 0.4994, 0.0515], ["Si", 0.4999, 0.8341, 0.0513], ["Si", 0.4994, 0.3338, 0.0521], ["Si", 0.6662, 0.667, 0.0514], ["Si", 0.8318, 0.9989, 0.051], ["Si", 0.6676, 0.1664, 0.0511], ["Si", 0.8318, 0.4983, 0.0514], ["Si", 0.9993, 0.8337, 0.0522], ["Si", 0.9999, 0.3341, 0.0509], ["C", 0.1667, 0.5, 0.0647], ["C", 0.3333, 0.8333, 0.0647], ["C", 0.1667, 1.0, 0.0647], ["C", 0.3333, 0.3333, 0.0647], ["C", 0.5, 0.6667, 0.0647], ["C", 0.5, 0.1667, 0.0647], ["C", 0.6667, 0.5, 0.0647], ["C", 0.8333, 0.8333, 0.0647], ["C", 0.6667, 1.0, 0.0647], ["C", 0.8333, 0.3333, 0.0647], ["C", 0.0, 0.6667, 0.0647], ["C", 0.0, 0.1667, 0.0647], ["Si", 0.1667, 0.5, 0.1037], ["Si", 0.3333, 0.8333, 0.1037], ["Si", 0.1667, 1.0, 0.1037], ["Si", 0.3333, 0.3333, 0.1037], ["Si", 0.5, 0.6667, 0.1037], ["Si", 0.5, 0.1667, 0.1037], ["Si", 0.6667, 0.5, 0.1037], ["Si", 0.8333, 0.8333, 0.1037], ["Si", 0.6667, 1.0, 0.1037], ["Si", 0.8333, 0.3333, 0.1037], ["Si", 0.0, 0.6667, 0.1037], ["Si", 0.0, 0.1667, 0.1037], ["C", 0.1667, 0.6667, 0.1167], ["C", 0.3333, 0.0, 0.1167], ["C", 0.1667, 0.1667, 0.1167], ["C", 0.3333, 0.5, 0.1167], ["C", 0.5, 0.8333, 0.1167], ["C", 0.5, 0.3333, 0.1167], ["C", 0.6667, 0.6667, 0.1167], ["C", 0.8333, 0.0, 0.1167], ["C", 0.6667, 0.1667, 0.1167], ["C", 0.8333, 0.5, 0.1167], ["C", 0.0, 0.8333, 0.1167], ["C", 0.0, 0.3333, 0.1167], ["Si", 0.1667, 0.6667, 0.1556], ["Si", 0.3333, 0.0, 0.1556], ["Si", 0.1667, 0.1667, 0.1556], ["Si", 0.3333, 0.5, 0.1556], ["Si", 0.5, 0.8333, 0.1556], ["Si", 0.5, 0.3333, 0.1556], ["Si", 0.6667, 0.6667, 0.1556], ["Si", 0.8333, 0.0, 0.1556], ["Si", 0.6667, 0.1667, 0.1556], ["Si", 0.8333, 0.5, 0.1556], ["Si", 0.0, 0.8333, 0.1556], ["Si", 0.0, 0.3333, 0.1556], ["C", 1.0, 0.5, 0.1684], ["C", 0.1667, 0.8333, 0.1684], ["C", 0.0, 0.0, 0.1684], ["C", 0.1667, 0.3333, 0.1684], ["C", 0.3333, 0.6667, 0.1684], ["C", 0.3333, 0.1667, 0.1684], ["C", 0.5, 0.5, 0.1684], ["C", 0.6667, 0.8333, 0.1684], ["C", 0.5, 1.0, 0.1684], ["C", 0.6667, 0.3333, 0.1684], ["C", 0.8333, 0.6667, 0.1684], ["C", 0.8333, 0.1667, 0.1684], ["Si", 1.0, 0.5, 0.2074], ["Si", 0.1667, 0.8333, 0.2074], ["Si", 0.0, 0.0, 0.2074], ["Si", 0.1667, 0.3333, 0.2074], ["Si", 0.3333, 0.6667, 0.2074], ["Si", 0.3333, 0.1667, 0.2074], ["Si", 0.5, 0.5, 0.2074], ["Si", 0.6667, 0.8333, 0.2074], ["Si", 0.5, 1.0, 0.2074], ["Si", 0.6667, 0.3333, 0.2074], ["Si", 0.8333, 0.6667, 0.2074], ["Si", 0.8333, 0.1667, 0.2074], ["C", 0.1667, 0.6667, 0.2204], ["C", 0.3333, 0.0, 0.2204], ["C", 0.1667, 0.1667, 0.2204], ["C", 0.3333, 0.5, 0.2204], ["C", 0.5, 0.8333, 0.2204], ["C", 0.5, 0.3333, 0.2204], ["C", 0.6667, 0.6667, 0.2204], ["C", 0.8333, 0.0, 0.2204], ["C", 0.6667, 0.1667, 0.2204], ["C", 0.8333, 0.5, 0.2204], ["C", 0.0, 0.8333, 0.2204], ["C", 0.0, 0.3333, 0.2204], ["H", 0.1667, 0.6667, 0.2424], ["H", 0.3333, 0.0, 0.2424], ["H", 0.1667, 0.1667, 0.2424], ["H", 0.3333, 0.5, 0.2424], ["H", 0.5, 0.8333, 0.2424], ["H", 0.5, 0.3333, 0.2424], ["H", 0.6667, 0.6667, 0.2424], ["H", 0.8333, 0.0, 0.2424], ["H", 0.6667, 0.1667, 0.2424], ["H", 0.8333, 0.5, 0.2424], ["H", 0.0, 0.8333, 0.2424], ["H", 0.0, 0.3333, 0.2424], ["O", 0.9016, 0.4131, 0.7798], ["Si", 0.3828, 0.5673, 0.768], ["O", 0.6888, 0.403, 0.7044], ["Si", 0.4495, 0.1369, 0.951], ["O", 0.0817, 0.1028, 0.7391], ["O", 0.8521, 0.9206, 0.655], ["O", 0.9338, 0.2687, 0.7423], ["O", 0.6307, 0.029, 0.7586], ["O", 0.829, 0.7732, 0.7015], ["O", 0.1726, 0.3279, 0.9654], ["O", 0.0091, 0.5225, 0.5974], ["O", 0.7668, 0.6977, 0.8654], ["O", 0.1331, 0.4748, 0.7078], ["O", 0.3187, 0.3269, 0.8828], ["Sn", 0.0696, 0.4768, 0.7493], ["O", 0.0025, 0.0005, 0.9657], ["O", 0.9196, 0.0597, 0.7839], ["Sn", 0.0991, 0.576, 0.6729], ["O", 0.68, 0.8517, 0.5984], ["Si", 0.6155, 0.5575, 0.8062], ["O", 0.0132, 0.74, 0.9247], ["O", 0.4726, 0.5179, 0.7886], ["O", 0.5706, 0.0125, 0.8537], ["O", 0.7996, 0.4805, 0.9306], ["O", 0.1193, 0.09, 0.9178], ["Sn", 0.3179, 0.1566, 0.8964], ["Si", 0.7437, 0.0821, 0.8438], ["O", 0.5752, 0.2193, 0.6463], ["O", 0.9109, 0.3953, 0.6684], ["Sn", 0.7259, 0.3914, 0.6655], ["O", 0.8691, 0.1753, 0.5946], ["O", 0.6707, 0.5854, 0.7393], ["Si", 0.5462, 0.8664, 0.7469], ["O", 0.5009, 0.5016, 0.965], ["O", 0.864, 0.4776, 0.8312], ["O", 0.3188, 0.9179, 0.8224], ["Sn", 0.613, 0.4616, 0.9329], ["O", 0.3338, 0.6522, 0.9115], ["O", 0.14, 0.6867, 0.7431], ["Si", 0.0027, 0.9996, 0.7657], ["O", 0.7502, 0.1447, 0.8135], ["O", 0.5115, 0.5238, 0.5985], ["O", 0.6597, 0.8304, 0.7307], ["O", 0.7237, 0.0976, 0.6371], ["O", 0.292, 0.1695, 0.6008], ["O", 0.1526, 0.8123, 0.5976], ["Sn", 0.4053, 0.5694, 0.6275], ["Si", 0.2535, 0.8112, 0.722], ["Si", 0.3937, 0.9429, 0.8531], ["O", 0.4874, 0.02, 0.9658], ["O", 0.8712, 0.6669, 0.5985], ["Si", 0.295, 0.635, 0.8788], ["O", 0.7201, 0.5099, 0.7907], ["O", 0.2142, 0.4947, 0.777], ["O", 0.7803, 0.9496, 0.8473], ["O", 0.5205, 0.5093, 0.6925], ["O", 0.3227, 0.0121, 0.9263], ["O", 0.3201, 0.657, 0.9674], ["Si", 0.8734, 0.5219, 0.799], ["O", 0.3393, 0.3659, 0.6398], ["Sn", 0.8417, 0.0152, 0.6201], ["O", 0.8682, 0.2165, 0.8625], ["Sn", 0.1209, 0.9327, 0.9418], ["Sn", 0.7165, 0.7144, 0.6672], ["O", 0.7374, 0.5633, 0.6492], ["Sn", 0.125, 0.871, 0.811], ["O", 0.6173, 0.4264, 0.8877], ["O", 0.1367, 0.0011, 0.7822], ["O", 0.4805, 0.2548, 0.9251], ["O", 0.1787, 0.336, 0.5971], ["O", 0.1999, 0.7646, 0.6906], ["O", 0.3041, 0.7853, 0.8684], ["Sn", 0.313, 0.4676, 0.697], ["Si", 0.9304, 0.61, 0.9469], ["O", 0.424, 0.6313, 0.8612], ["Sn", 0.9849, 0.1288, 0.68], ["Si", 0.8145, 0.8211, 0.8402], ["Sn", 0.8186, 0.1691, 0.7753], ["O", 0.8892, 0.8368, 0.7546], ["O", 0.7158, 0.7301, 0.8138], ["Si", 0.762, 0.7577, 0.7321], ["O", 0.5512, 0.7161, 0.6513], ["O", 0.5719, 0.4696, 0.8358], ["Si", 0.632, 0.1588, 0.6211], ["O", 0.8423, 0.6672, 0.9673], ["O", 0.0676, 0.1596, 0.6385], ["O", 0.1419, 0.4851, 0.8724], ["O", 0.2643, 0.5438, 0.6611], ["O", 0.4189, 0.8413, 0.7253], ["O", 0.896, 0.4507, 0.8861], ["O", 0.5591, 0.5968, 0.9147], ["Sn", 0.4633, 0.6649, 0.9416], ["O", 0.9875, 0.8809, 0.8367], ["O", 0.332, 0.6561, 0.5996], ["Sn", 0.2687, 0.1485, 0.7246], ["Sn", 0.7895, 0.5174, 0.864], ["O", 0.3786, 0.5175, 0.7362], ["Si", 0.217, 0.2458, 0.6201], ["Sn", 0.0193, 0.1879, 0.9409], ["O", 0.6918, 0.3038, 0.5994], ["Sn", 0.4981, 0.5067, 0.8716], ["O", 0.8521, 0.163, 0.9641], ["O", 0.2265, 0.2474, 0.6935], ["O", 0.984, 0.986, 0.5965], ["O", 0.5149, 0.0303, 0.6], ["O", 0.1641, 0.83, 0.9699], ["O", 0.0402, 0.6682, 0.6434], ["Si", 0.0158, 0.6671, 0.6115], ["O", 0.3526, 0.0569, 0.8671], ["O", 0.2629, 0.9668, 0.727], ["O", 0.4576, 0.3061, 0.7345], ["O", 0.0131, 0.6807, 0.7951], ["Si", 0.5808, 0.4496, 0.7186], ["O", 0.6059, 0.2945, 0.9667], ["O", 0.32, 0.1456, 0.9688], ["O", 0.9953, 0.2893, 0.9104], ["Si", 0.9764, 0.3579, 0.8817], ["O", 0.6361, 0.8133, 0.9639], ["O", 0.4688, 0.7435, 0.7706], ["O", 0.9989, 0.5315, 0.9658]]}, "definitions": "The barrier for holes is the channel's valence edge less the insulator's, and that for electrons is the insulator's conduction edge less the channel's. By our own rule, the glass's valence edge passes over one filled level for every 20 anions, which in oxides usually puts it 0.2 to 0.7 eV under the highest, and with nitrogen can put it further. Its conduction edge passes over up to as many empty levels that are spread over fewer than ten atoms.", "notes_on_the_results": {"why_null": "Most of this design's stacks have no gap, so charge can cross their interfaces and pin the line-up. The mean barriers are left null, as are those of each stack with no gap."}, "run_times": ["r²SCAN and HSE06 on the channel's crystal (8 atoms): 8 s on 16 vCPUs (Intel Xeon).", "melt, quench and vibrations of the glass with PET-MAD, 6 runs (114 atoms): 2,376 to 2,597 s each on 4 vCPUs (AMD EPYC).", "r²SCAN relaxation of the glass in the DFT code, 6 runs (114 atoms): 171 to 1,532 s each on 16 vCPUs (AMD EPYC, Intel Xeon).", "levels of the glass in the DFT code, once with HSE06 and twice with dielectric-dependent PBE0, 6 runs (114 atoms): 334 to 746 s each on 16 vCPUs (AMD EPYC, Intel Xeon).", "melt and quench of the insulator on the channel with PET-MAD, 10 runs (288 atoms): 1,012 to 2,187 s each on 16 vCPUs (AMD EPYC, Intel Xeon).", "r²SCAN relaxation of the stack in the DFT code, 10 runs (384 atoms): 265 to 891 s each on 16 vCPUs (AMD EPYC, Intel Xeon)."]}